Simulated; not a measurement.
{"formula": "InGa2N3", "space_group": "Cmc2_1", "property": "infrared spectrum", "method": {"name": "r²SCAN, from the harmonic vibrations at Γ and the Born charges", "program": "dft", "known_error": "In our tests of r²SCAN on 200 measured infrared and Raman lines of 41 crystals, half of the frequencies were within 1.6% and nine in ten within 7%, soft ones worst, but no intensity was compared with a measurement."}, "notes": ["By symmetry, the optical modes are 8A2, seen in Raman spectra alone; and 9A1 + 7B1 + 9B2, seen in both Raman and infrared spectra.", "Only a few kinds of bond are examined in naming a mode's motion, so it may also stretch others.", "The lines are at their harmonic, transverse frequencies. Stability away from Γ wasn't calculated. Intensities are areas, averaged over directions and for a mole of the formula as it's written. A relative one has the largest as 100, and is null where symmetry forbids the line. Brackets give the direction of the field that is absorbed. Only the main shares of the kinetic energy are given.", "The remaining notes are on the crystal's structure and ground state.", "The gap in r²SCAN is typically 20 to 30% too narrow, by our tests."], "caution": "Some of these results are doubtful; see the notes after them.", "structure": {"cell": {"a": 9.919, "b": 5.72, "c": 5.335}, "sites": [["In", "4a", 0, 0.1751, 0], ["Ga", "8b", 0.1705, 0.3366, 0.4968], ["N", "4a", 0, 0.1926, 0.5935], ["N", "8b", 0.1804, 0.3467, 0.1304]], "relaxed_in": "r²SCAN", "starting_structure": "a calculated one from the Materials Project"}, "values": {"infrared_active_lines": 25, "strongest_line_cm-1": 517, "its_intensity_km_per_mol": 1674, "total_intensity_km_per_mol": 5666, "highest_polar_longitudinal_frequency_cm-1": 704, "lines": [{"frequency_cm-1": 114, "symmetry": "A2", "relative_intensity": null, "raman_active": true, "kinetic_energy": "In 65%, Ga 26%"}, {"frequency_cm-1": 118, "symmetry": "A1 (∥ c)", "relative_intensity": 0, "raman_active": true, "kinetic_energy": "In 56%, Ga 35%"}, {"frequency_cm-1": 155, "symmetry": "B2 (∥ b)", "relative_intensity": 0, "raman_active": true, "kinetic_energy": "In 85%"}, {"frequency_cm-1": 162, "symmetry": "A1 (∥ c)", "relative_intensity": 0, "raman_active": true, "kinetic_energy": "In 55%, Ga 40%"}, {"frequency_cm-1": 179, "symmetry": "B2 (∥ b)", "relative_intensity": 0, "raman_active": true, "kinetic_energy": "In 48%, Ga 46%"}, {"frequency_cm-1": 191, "symmetry": "A2", "relative_intensity": null, "raman_active": true, "kinetic_energy": "Ga 73%, In 20%"}, {"frequency_cm-1": 201, "symmetry": "B1 (∥ a)", "relative_intensity": 0, "raman_active": true, "kinetic_energy": "Ga 67%, In 28%"}, {"frequency_cm-1": 208, "symmetry": "A2", "relative_intensity": null, "raman_active": true, "kinetic_energy": "Ga 95%"}, {"frequency_cm-1": 215, "symmetry": "A1 (∥ c)", "relative_intensity": 0, "raman_active": true, "kinetic_energy": "Ga 56%, In 41%"}, {"frequency_cm-1": 219, "symmetry": "B1 (∥ a)", "relative_intensity": 0, "raman_active": true, "kinetic_energy": "Ga 70%, In 26%"}, {"frequency_cm-1": 252, "symmetry": "B2 (∥ b)", "relative_intensity": 0, "raman_active": true, "kinetic_energy": "Ga 85%"}, {"frequency_cm-1": 263, "symmetry": "A1 (∥ c)", "relative_intensity": 0, "raman_active": true, "kinetic_energy": "Ga 95%"}, {"frequency_cm-1": 268, "symmetry": "A2", "relative_intensity": null, "raman_active": true, "kinetic_energy": "Ga 87%"}, {"frequency_cm-1": 272, "symmetry": "B1 (∥ a)", "relative_intensity": 0, "raman_active": true, "kinetic_energy": "Ga 94%"}, {"frequency_cm-1": 307, "symmetry": "B2 (∥ b)", "relative_intensity": 0, "raman_active": true, "kinetic_energy": "Ga 88%"}, {"frequency_cm-1": 478, "symmetry": "A1 (∥ c)", "relative_intensity": 88, "raman_active": true, "kinetic_energy": "N 89%"}, {"frequency_cm-1": 513, "symmetry": "B2 (∥ b)", "relative_intensity": 66, "raman_active": true, "kinetic_energy": "N 90%"}, {"frequency_cm-1": 517, "symmetry": "B1 (∥ a)", "relative_intensity": 100, "raman_active": true, "kinetic_energy": "N 86%", "motion": "stretches Ga–N"}, {"frequency_cm-1": 520, "symmetry": "A1 (∥ c)", "relative_intensity": 15, "raman_active": true, "kinetic_energy": "N 91%"}, {"frequency_cm-1": 521, "symmetry": "A2", "relative_intensity": null, "raman_active": true, "kinetic_energy": "N 91%"}, {"frequency_cm-1": 533, "symmetry": "B2 (∥ b)", "relative_intensity": 34, "raman_active": true, "kinetic_energy": "N 92%"}, {"frequency_cm-1": 557, "symmetry": "A1 (∥ c)", "relative_intensity": 1, "raman_active": true, "kinetic_energy": "N 95%"}, {"frequency_cm-1": 569, "symmetry": "B2 (∥ b)", "relative_intensity": 0, "raman_active": true, "kinetic_energy": "N 97%"}, {"frequency_cm-1": 582, "symmetry": "A1 (∥ c)", "relative_intensity": 15, "raman_active": true, "kinetic_energy": "N 94%", "motion": "stretches Ga–N"}, {"frequency_cm-1": 598, "symmetry": "B1 (∥ a)", "relative_intensity": 6, "raman_active": true, "kinetic_energy": "N 95%", "motion": "stretches Ga–N"}, {"frequency_cm-1": 609, "symmetry": "A2", "relative_intensity": null, "raman_active": true, "kinetic_energy": "N 95%", "motion": "stretches Ga–N"}, {"frequency_cm-1": 611, "symmetry": "B2 (∥ b)", "relative_intensity": 8, "raman_active": true, "kinetic_energy": "N 93%", "motion": "stretches Ga–N"}, {"frequency_cm-1": 618, "symmetry": "A2", "relative_intensity": null, "raman_active": true, "kinetic_energy": "N 93%", "motion": "stretches Ga–N"}, {"frequency_cm-1": 651, "symmetry": "A1 (∥ c)", "relative_intensity": 0, "raman_active": true, "kinetic_energy": "N 97%", "motion": "stretches Ga–N"}, {"frequency_cm-1": 658, "symmetry": "B1 (∥ a)", "relative_intensity": 4, "raman_active": true, "kinetic_energy": "N 97%", "motion": "stretches Ga–N"}, {"frequency_cm-1": 659, "symmetry": "B1 (∥ a)", "relative_intensity": 0, "raman_active": true, "kinetic_energy": "N 98%", "motion": "stretches Ga–N"}, {"frequency_cm-1": 660, "symmetry": "A2", "relative_intensity": null, "raman_active": true, "kinetic_energy": "N 98%", "motion": "stretches Ga–N"}, {"frequency_cm-1": 669, "symmetry": "B2 (∥ b)", "relative_intensity": 0, "raman_active": true, "kinetic_energy": "N 99%", "motion": "stretches Ga–N"}]}, "ground_state": {"method": "r²SCAN", "program": "dft", "energy_above_hull_meV_per_atom": 12, "magnetic_order": "none"}, "notes_on_the_results": {"notes": ["The second strongest line, at 478 cm⁻¹, is 88% as strong as the strongest, so a small error could make them change places.", "The Born charges, as means over directions and each element's atoms, are 2.93 for In, 2.70 for Ga and −2.77 for N."]}, "run_times": {"this_property": ["r²SCAN DFPT Γ-point phonons, permittivity and Born charges with their ground state (12 atoms, 144 k-points, 576-point k-mesh for the density and further k-points of its own for the field's response): 6.2 min on 4 vCPUs (AMD EPYC)."]}}